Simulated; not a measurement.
{"formula": "La2Pd3Zn4In", "space_group": "P-4m2", "property": "relaxed structure and formation energy", "method": {"name": "r²SCAN", "program": "dft", "known_error": "On alloys and other crystals with few anions or none in our tests, it missed measured formation enthalpies by 0.05 eV per atom and volumes by 1.5% on average. Its competing phases and elements may have used any of our builds. Put on one zero, their energies agreed within 0.13 meV per atom in nine of ten, but about one magnetic run in fifty ended in another state."}, "notes": ["A learned potential took the relaxation's first steps, and DFT finished it. No distortion of lower symmetry was looked for, except any that an order of spins or orbitals brings, so the crystal may be unstable against one.", "The hull is built from a list of measured and predicted phases of these elements, in the same method. Most of those were relaxed by a learned potential and then loosely by DFT, which in a few left the potential's cell as it was.", "In our tests the cohesive energies of 22 transition metals missed by 0.4 eV per atom on average, and a compound carries its elements' errors in proportion.", "The states at the Fermi level are averaged over about 0.1 eV.", "A label such as Pd1 counts that element's sites, in the structure's order.", "Our list of phases has no other structure of this formula, so none was compared."], "structure": {"cell": {"a": 4.208, "c": 11.334}, "sites": [["La", "2g", 0, 0.5, 0.2602], ["Pd", "1a", 0, 0, 0], ["Pd", "2g", 0, 0.5, 0.6307], ["Zn", "1c", 0.5, 0.5, 0.5], ["Zn", "1d", 0, 0, 0.5], ["Zn", "2g", 0, 0.5, 0.8559], ["In", "1b", 0.5, 0.5, 0]], "relaxed_in": "r²SCAN", "before_relaxation": {"source": "a calculated one from the Alexandria database", "space_group": "P-4m2", "cell": {"a": 4.165, "c": 11.813}, "sites": [["La", "2g", 0, 0.5, 0.2636], ["Pd", "1a", 0, 0, 0], ["Pd", "2g", 0, 0.5, 0.6366], ["Zn", "1c", 0.5, 0.5, 0.5], ["Zn", "1d", 0, 0, 0.5], ["Zn", "2g", 0, 0.5, 0.8544], ["In", "1b", 0.5, 0.5, 0]]}}, "values": {"formation_energy_eV_per_atom": -0.62, "energy_above_hull_meV_per_atom": 56, "cohesive_energy_eV_per_atom": 3.47, "band_gap_eV": 0.0, "states_at_fermi_level_per_eV_per_atom": 0.58, "unenhanced_sommerfeld_coefficient_mJ_per_K2_per_mol_of_atoms": 1.37, "density_g_per_cm3": 8.05, "volume_Å3_per_atom": 20.07, "magnetic_order": "none", "dimensions_of_bonding": 3, "is_polar": false, "nearest_neighbours_Å": {"Pd–Zn": 2.55, "Zn–In": 2.66, "La–Pd": 3.22}, "neighbours": {"La": "6 Pd (4 at 3.22 and 2 at 3.62 Å), 8 Zn (4 at 3.25 and 4 at 3.44 Å) and 2 In at 3.62 Å", "Pd1": "4 Zn at 2.66 Å, 4 In at 2.98 Å and 4 La at 3.62 Å [distorted cuboctahedron]", "Pd2": "5 Zn (1 at 2.55 and 4 at 2.57 Å) and 4 La at 3.22 Å", "Zn1 and Zn2": "4 Pd at 2.57 Å, 4 Zn at 2.98 Å and 4 La at 3.44 Å [distorted cuboctahedron]", "Zn3": "3 Pd (1 at 2.55 and 2 at 2.66 Å), 2 In at 2.66 Å and 4 La at 3.25 Å", "In": "4 Zn at 2.66 Å, 4 Pd at 2.98 Å and 4 La at 3.62 Å [distorted cuboctahedron]"}, "lowest_mixture_of_other_formulas": [{"formula": "LaPd2Zn4", "space_group": "P4_2/mnm", "share_of_atoms": 0.7, "formation_energy_eV_per_atom": -0.586, "structure_is_from": "Alexandria"}, {"formula": "LaPdIn", "space_group": "P-62m", "share_of_atoms": 0.3, "formation_energy_eV_per_atom": -0.886, "structure_is_from": "OQMD"}], "energy_above_that_mixture_meV_per_atom": 56}, "notes_on_the_results": {"notes": ["The formation energy is relative to double hcp La, fcc Pd (ferromagnetic in r²SCAN, unlike the real metal; the moments lower that metal by about 10 meV per Pd atom), hcp Zn and tetragonal In.", "No lower state came from starting with parallel or opposed spins."]}, "run_times": {"relaxation_and_ground_state": ["The learned potential PET-MAD, first guess at the structure, which DFT may not use (10 atoms): 9 s on 4 vCPUs (AMD EPYC).", "r²SCAN single point, 9 runs (10 atoms): from 14 s (196 k-points, light settings) to 43 s (243 k-points, spin-polarised, light settings) on 4 vCPUs (AMD EPYC), summing to 3.9 min.", "r²SCAN single point, 4 runs (20 atoms, spin-polarised, light settings): from 19 s (98 k-points) to 31 s (108 k-points) on 16 vCPUs (AMD EPYC), summing to 94 s.", "r²SCAN relaxation (10 atoms, 196 k-points, 5 steps): 10 s on 16 vCPUs (AMD EPYC).", "r²SCAN single point with band energies (10 atoms, 256 k-points, bands at 121 k-points): 13 s on 16 vCPUs (AMD EPYC).", "Together these used 47 vCPU-minutes."]}}